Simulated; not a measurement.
{"formula": "CaSiO3", "space_group": "P-1", "property": "self-trapping of a carrier as a small polaron", "of": {"carrier": "electron"}, "method": {"name": "r²SCAN supercell at one k-point, searched from several distortions in PBEsol, with the carrier's self-interaction avoided by taking its energy from an orbital of the distorted, neutral cell and its forces from a run with a twentieth of it, and corrected for the cell's size", "program": "VASP 6.6.1, with our DFT code for the permittivities, and pydefect 0.10.1 for the correction", "known_error": "In 34 cases in oxides and halides, of which only three were free holes, it agreed with measurement on whether a carrier traps itself."}, "notes": ["A starting distortion around a single atom was calculated for Ca, and for no other element.", "Only a few of the crystal's bonds and sites were distorted, so a trap elsewhere isn't ruled out.", "The remaining notes are on the crystal's structure and ground state.", "The gap in r²SCAN is typically 20 to 30% too narrow, by our tests."], "values": {"trapping_energy_eV": 0.0}, "structure": {"cell": {"a": 7.075, "b": 7.32, "c": 7.925, "alpha": 103.42, "beta": 95.33, "gamma": 90.05}, "sites": [["Ca", "2i", 0.0289, 0.2509, 0.0054], ["Ca", "2i", 0.2602, 0.9235, 0.6996], ["Ca", "2i", 0.2633, 0.4293, 0.7039], ["Si", "2i", 0.2302, 0.5462, 0.3152], ["Si", "2i", 0.2308, 0.1119, 0.3149], ["Si", "2i", 0.4434, 0.7763, 0.103], ["O", "2i", 0.0346, 0.5634, 0.1983], ["O", "2i", 0.0357, 0.036, 0.1963], ["O", "2i", 0.2348, 0.1266, 0.5183], ["O", "2i", 0.2358, 0.6328, 0.5199], ["O", "2i", 0.2724, 0.3208, 0.2801], ["O", "2i", 0.2998, 0.731, 0.9288], ["O", "2i", 0.3298, 0.2267, 0.9021], ["O", "2i", 0.4063, 0.6293, 0.2296], ["O", "2i", 0.4075, 0.9877, 0.2273]], "relaxed_in": "r²SCAN", "starting_structure": "a measured one from the Crystallography Open Database"}, "ground_state": {"method": "r²SCAN", "program": "our DFT code", "energy_above_hull_meV_per_atom": 0, "magnetic_order": "none"}, "notes_on_the_results": {"notes": ["The supercell has 60 atoms, and its images lie 9.5 Å apart. In that cell, at one mean-value k-point, away from Γ, VASP relaxed four starting distortions with PBEsol, in which none bound the electron, and then the likeliest of them with r²SCAN. In r²SCAN, at that k-point, the undistorted cell's lowest empty orbital is 68% on O, 26% on Ca and 6% on Si, counting only what lies within spheres about the atoms, which would miss much of it if it is s-like.", "No self-trapped electron was found. Held on and around one O (one with 2 Ca and 1 Si neighbours), it costs 0.21 eV more than a free electron at the conduction-band bottom, and is on the verge of spreading out. So the trapping energy is given as 0. A large polaron, wider than the cell, isn't ruled out."]}, "run_times": {"this_property": ["Our DFT code, r²SCAN single point (30 atoms, 24 k-points): 17 s on 4 vCPUs (AMD EPYC).", "Our DFT code, r²SCAN DFPT Γ-point phonons, permittivity and Born charges with their ground state (30 atoms, 24 k-points, further k-points of its own for the field's response): 79 s on 16 vCPUs (Intel Xeon).", "pydefect, finite-size charge corrections: 2 s on 4 vCPUs (Intel Xeon)."]}}